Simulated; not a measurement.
{"material": "amorphous Nb₅₅Ti₃₀Ta₁₅ oxide", "family": "optical oxide films and glasses", "design": {"base": "Nb", "second": "Ti", "second_percent": 30, "third": "Ta", "third_percent": 15, "fourth": null, "fourth_percent": 0}, "nominal_atomic_percent": {"Nb": 16.42, "O": 70.15, "Ta": 4.48, "Ti": 8.96}, "method": "One cell of this glass, which learned potentials quenched from the melt and DFT then relaxed. One cell's values scatter about the glass's. Springs kept the hot anions from pairing. So fast a quench leaves more disorder than a real glass has, and the composition may really crystallise or unmix. VASP then calculated the cells in r²SCAN+rVV10 at one k-point, without spin. A cell counts as relaxed if no force is over 0.15 eV/Å. A learned potential proposes how the ions follow a strain or a field, and directions in which it slides are pinned. That can leave one cell's modulus a fifth too high. The moduli are Voigt's averages, an upper bound. Neighbours are counted within 1.32 times the cation's usual distance to its three nearest anions, and their means are over the cations. The mean bond length averages each kind of bond's median. The formation energy is from the elements' crystals and molecules, whose runs had their own cutoff and k-meshes, with no correction. The electrons' responses are plain r²SCAN's. The spectrum is of independent electrons on a finer mesh, with the empty bands raised by HSE06's shift. Tauc's line is fitted where α is 30,000 to 200,000 per cm, and no gap is given where it ends well below the cells' lowest transitions. The index is at 633 nm, from ε∞ in a finite field, with that spectrum's dispersion.", "check_against_measurements": {"summary": "Against measurements on dense films and bulk glasses of oxides and oxynitrides, this method's mean error, and its root-mean-square error in a change, were: density 1% low and 5% (45 cases); Young's modulus 18% low and 21% (29 cases); index 1% high and 3% (34 cases); dielectric constant κ 3% low and 37% (76 cases); Tauc gap 13% low and 23% (31 cases, and 1 with no value). Over amorphous materials of all sorts, they were 1% high and 2% for 50 bond lengths, and 1% high and 13% for 53 coordination numbers. No formation energy or thermal conductivity was compared.", "properties": {"density": {"bar": "met", "least_change_taken_as_resolved": "12%"}, "Young's modulus": {"bar": "missed, with an error in a change of 21% (23% among films), against a bar of 11% and 64% for predicting no change", "least_change_taken_as_resolved": "26%"}, "refractive index": {"bar": "missed, with an error in a change of 4.1% among films, against a bar of 3.5% and 19% for predicting no change", "least_change_taken_as_resolved": "7%"}, "dielectric constant κ": {"bar": "missed, with an error in a change of 37% (45% among films), against a bar of 15% and 90% for predicting no change", "least_change_taken_as_resolved": "57%"}, "Tauc gap": {"bar": "missed, with an error in a change of 23%, against a bar of 9% and 39% for predicting no change", "least_change_taken_as_resolved": "26%"}, "mean bond length": {"bar": "missed, with an error in a change of 2.7% among films, against a bar of 2% and 22% for predicting no change", "least_change_taken_as_resolved": "4%"}, "mean coordination number": {"bar": "missed, with an error in a change of 13% (15% among films), against a bar of 10% and 69% for predicting no change", "least_change_taken_as_resolved": "17%"}}}, "atoms_in_the_cell": {"Nb": 17, "O": 73, "Ta": 5, "Ti": 9}, "density_g_per_cm3": 4.822, "youngs_modulus_gpa": 90.779, "mean_coordination": 5.419, "mean_bond_length_angstrom": 1.925, "formation_energy_ev_per_atom": -2.991, "bulk_modulus_gpa": 71.578, "shear_modulus_gpa": 35.223, "failures": [], "structure_from_the_learned_potential": {"cubic_cell_side_angstrom": 11.203, "positions_angstrom": {"Nb": [[7.772, 3.451, 10.631], [2.665, 3.921, 4.402], [5.176, 9.527, 4.4], [9.714, 1.051, 4.193], [3.27, 7.303, 5.623], [0.389, 3.724, 7.386], [2.134, 7.991, 2.461], [0.281, 9.532, 5.812], [1.014, 4.021, 11.086], [3.718, 6.304, 9.146], [11.04, 10.481, 9.456], [6.853, 6.535, 7.086], [2.083, 0.786, 7.339], [2.131, 0.71, 0.082], [8.759, 1.641, 7.756], [1.972, 0.359, 3.614], [6.095, 3.414, 5.645]], "O": [[9.293, 9.728, 9.628], [0.43, 10.888, 11.176], [3.106, 5.794, 4.501], [7.674, 3.429, 1.508], [0.629, 7.154, 3.102], [0.234, 5.462, 0.909], [3.792, 8.107, 9.767], [1.87, 6.107, 9.861], [0.053, 5.624, 7.389], [0.746, 1.864, 6.676], [1.808, 10.903, 5.447], [8.301, 0.899, 3.09], [5.829, 3.119, 10.538], [6.553, 1.858, 6.665], [3.893, 0.17, 6.848], [5.155, 8.497, 0.942], [8.093, 6.654, 5.287], [9.838, 3.296, 7.127], [8.599, 6.02, 7.745], [1.59, 8.136, 5.503], [4.342, 3.703, 5.612], [10.55, 5.515, 4.844], [1.657, 4.046, 5.928], [4.848, 5.904, 11.052], [9.621, 4.142, 10.855], [6.761, 8.046, 10.195], [4.103, 3.638, 2.694], [10.403, 10.276, 4.558], [1.654, 0.376, 9.156], [7.638, 0.037, 8.154], [2.991, 1.942, 4.252], [10.27, 8.19, 6.459], [4.422, 8.763, 6.005], [2.707, 1.021, 1.865], [7.041, 4.398, 4.191], [5.353, 1.216, 9.013], [7.853, 1.548, 10.985], [3.496, 10.595, 11.012], [8.095, 7.28, 1.308], [3.64, 8.294, 3.711], [3.201, 2.051, 10.544], [10.066, 0.988, 8.839], [6.241, 10.535, 5.619], [6.672, 4.592, 6.94], [4.082, 4.49, 8.881], [7.958, 3.017, 8.803], [6.428, 10.496, 10.648], [9.431, 2.911, 3.991], [5.549, 6.482, 5.43], [3.055, 2.275, 7.893], [5.408, 1.276, 1.368], [6.076, 2.122, 3.899], [5.822, 6.014, 2.282], [0.318, 10.479, 7.409], [9.131, 0.997, 5.989], [9.443, 5.401, 2.413], [5.535, 9.811, 8.489], [5.528, 6.644, 8.313], [1.626, 8.277, 0.68], [0.329, 1.148, 3.417], [2.743, 4.282, 0.415], [1.696, 9.865, 2.865], [1.222, 4.129, 3.196], [3.07, 6.39, 1.937], [0.676, 8.779, 9.327], [0.839, 3.631, 9.189], [7.506, 5.461, 10.943], [10.183, 7.136, 10.679], [0.783, 2.316, 0.44], [7.542, 8.366, 7.56], [6.441, 8.342, 3.692], [4.324, 11.013, 3.564], [3.075, 6.612, 7.346]], "Ta": [[9.308, 5.871, 0.564], [5.683, 0.103, 7.308], [9.848, 6.391, 6.37], [6.354, 7.008, 0.631], [7.468, 9.422, 9.089]], "Ti": [[7.753, 2.879, 3.124], [6.684, 6.461, 4.042], [0.789, 7.434, 10.515], [4.599, 1.73, 2.871], [4.258, 2.736, 9.275], [4.787, 9.383, 10.585], [6.14, 1.098, 10.891], [4.121, 5.092, 1.434], [11.107, 5.432, 3.13]]}}, "structure_relaxed_by_dft": {"cubic_cell_side_angstrom": 11.203, "positions_angstrom": {"Nb": [[7.774, 3.465, 10.647], [2.677, 3.916, 4.418], [5.175, 9.545, 4.392], [9.699, 1.028, 4.152], [3.304, 7.295, 5.637], [0.373, 3.744, 7.376], [2.137, 7.962, 2.486], [0.285, 9.516, 5.795], [0.968, 4.026, 11.075], [3.719, 6.307, 9.172], [11.032, 10.502, 9.435], [6.836, 6.542, 7.092], [2.055, 0.763, 7.304], [2.12, 0.712, 0.062], [8.745, 1.655, 7.722], [1.959, 0.355, 3.591], [6.1, 3.411, 5.66]], "O": [[9.3, 9.716, 9.595], [0.408, 10.89, 11.168], [3.14, 5.789, 4.506], [7.68, 3.45, 1.507], [0.636, 7.117, 3.148], [0.216, 5.406, 0.996], [3.775, 8.114, 9.781], [1.864, 6.097, 9.886], [0.054, 5.64, 7.415], [0.737, 1.861, 6.671], [1.809, 10.908, 5.44], [8.26, 0.901, 3.071], [5.853, 3.124, 10.54], [6.595, 1.862, 6.684], [3.898, 0.23, 6.825], [5.158, 8.493, 0.943], [8.098, 6.63, 5.282], [9.82, 3.31, 7.082], [8.589, 6.025, 7.758], [1.627, 8.15, 5.502], [4.338, 3.666, 5.643], [10.542, 5.438, 4.874], [1.663, 4.055, 5.943], [4.84, 5.912, 11.059], [9.651, 4.16, 10.858], [6.764, 8.047, 10.2], [4.105, 3.636, 2.694], [10.426, 10.277, 4.533], [1.642, 0.399, 9.156], [7.642, 0.028, 8.137], [2.973, 1.944, 4.247], [10.272, 8.172, 6.417], [4.446, 8.774, 6.003], [2.7, 1.013, 1.854], [7.042, 4.386, 4.217], [5.35, 1.219, 9.009], [7.852, 1.556, 11.012], [3.498, 10.597, 11.018], [8.115, 7.307, 1.304], [3.66, 8.294, 3.713], [3.218, 2.04, 10.544], [10.057, 0.974, 8.802], [6.24, 10.557, 5.599], [6.655, 4.592, 6.962], [4.076, 4.493, 8.906], [7.984, 3.015, 8.821], [6.43, 10.512, 10.628], [9.438, 2.904, 3.951], [5.547, 6.493, 5.438], [3.018, 2.285, 7.896], [5.404, 1.295, 1.365], [6.068, 2.12, 3.922], [5.843, 6.015, 2.291], [0.334, 10.47, 7.397], [9.133, 1.005, 5.954], [9.414, 5.422, 2.449], [5.522, 9.808, 8.465], [5.529, 6.631, 8.338], [1.646, 8.284, 0.705], [0.314, 1.152, 3.386], [2.724, 4.273, 0.403], [1.706, 9.842, 2.885], [1.234, 4.111, 3.22], [3.071, 6.372, 1.953], [0.716, 8.807, 9.292], [0.818, 3.626, 9.185], [7.524, 5.47, 10.967], [10.251, 7.153, 10.73], [0.79, 2.314, 0.425], [7.523, 8.368, 7.548], [6.448, 8.339, 3.704], [4.308, 11.031, 3.566], [3.088, 6.619, 7.363]], "Ta": [[9.341, 5.887, 0.596], [5.686, 0.111, 7.303], [9.831, 6.369, 6.372], [6.372, 7.003, 0.636], [7.459, 9.429, 9.087]], "Ti": [[7.749, 2.886, 3.129], [6.683, 6.481, 4.026], [0.834, 7.489, 10.491], [4.599, 1.727, 2.885], [4.221, 2.722, 9.223], [4.79, 9.39, 10.595], [6.136, 1.121, 10.889], [4.09, 5.058, 1.405], [11.102, 5.399, 3.156]]}}, "run_times": ["melt and quench on the learned potential PET-MAD-S 1.6 (with VASP's single points, to correct its pressure), 6 runs (97 to 104 atoms): 7,455 to 9,335 s each on 4 vCPUs (AMD EPYC).", "r²SCAN+rVV10 relaxation in VASP, 6 runs (97 to 104 atoms): 465 to 3,120 s each on 16 vCPUs (AMD EPYC, Intel Xeon).", "r²SCAN response to a field in VASP, 4 runs (97 to 104 atoms): 2,469 to 3,696 s each on 16 vCPUs (AMD EPYC, Intel Xeon).", "r²SCAN+rVV10 force constants in VASP, 4 runs (97 to 104 atoms): 577 to 2,102 s each on 16 vCPUs (AMD EPYC, Intel Xeon).", "r²SCAN+rVV10 elastic constants in VASP, 6 runs (97 to 104 atoms): 1,095 to 2,555 s each on 16 vCPUs (AMD EPYC, Intel Xeon).", "HSE06 levels in VASP, 4 runs (97 to 104 atoms): 184 to 455 s each on 16 vCPUs (AMD EPYC, Intel Xeon).", "r²SCAN optical spectrum in VASP, 4 runs (97 to 104 atoms): 727 to 1,179 s each on 16 vCPUs (AMD EPYC, Intel Xeon)."]}